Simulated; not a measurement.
{"formula": "TiNiIrPt", "space_group": "Pmmm", "property": "magnetic moments under pressure", "method": {"name": "r²SCAN, from cells of slightly less and more volume with the shape and atoms relaxed, at 0 K", "program": "dft", "known_error": "In our tests of r²SCAN on three strongly magnetic metals, the net moment's fall with pressure was within 12% of the measured one in two of them, but three times too small in YFe₂, and in 29 crystals whose d ln m/d ln V was 1 or more, another meta-GGA found no magnetic order in half, and typically differed by a factor of two in the rest."}, "notes": ["The values leave out spin–orbit coupling.", "The remaining notes are on the crystal's structure and ground state.", "r²SCAN can give a metal moments that are too large, or that the real one lacks, and can choose the wrong order."], "values": {"log_moment_slope_with_log_volume": 1.97, "hydrostatic_bulk_modulus_GPa": 257}, "structure": {"cell": {"a": 3.657, "b": 3.805, "c": 3.929}, "sites": [["Ti", "1a", 0, 0, 0], ["Ni", "1g", 0, 0.5, 0.5], ["Ir", "1f", 0.5, 0.5, 0], ["Pt", "1d", 0.5, 0, 0.5]], "relaxed_in": "r²SCAN", "starting_structure": "a calculated one from the Alexandria database"}, "ground_state": {"method": "r²SCAN", "program": "dft", "energy_above_hull_meV_per_atom": 2, "magnetic_order": "ferromagnetic"}, "notes_on_the_results": {"notes": ["With 2% less and more volume (steps of 0.02 in ln V), and the shape and atoms relaxed, in the same magnetic order, the pressure changes by +5.38 and −4.89 GPa, which is a bulk modulus of 257 GPa. Each 1% of volume changes a by 0.35%, b by 0.32% and c by 0.34%.", "The integral of the spin density's size, which is 0.30 μB per atom, changes by −4.09% when squeezed and by +3.80% when stretched, so d ln m/d ln V is 1.97. The net moment changes by −0.015 and +0.012 μB per formula unit."]}, "run_times": {"this_property": ["r²SCAN relaxation in a fixed cell, 6 runs (4 atoms, 3,744 k-points, spin-polarised, 1 step): 10 to 38 s each on 16 vCPUs, summing to 99 s."]}}